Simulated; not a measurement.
{"formula": "Ba2GaAsTe5", "space_group": "Cmc2_1", "property": "band gap", "method": {"name": "HSE06, without phonons or spin–orbit coupling, but for the values that name the coupling", "program": "dft", "known_error": "In our tests on 150 semiconductors to which it gave 1 to 4 eV, HSE06 missed the measured gap by 0.3 eV on average, and was up to about 1 eV too narrow in ionic ones."}, "notes": ["HSE06's band edges were sought on its k-mesh, at points where the ground state's bands lie at or near their edges, and where its own levels pointed to a narrower gap. So a place that symmetry doesn't fix is usually taken from those bands, and is only rough.", "The change that spin–orbit coupling makes to the gap is from HSE06 made self-consistent with it.", "In our tests on 16 gaps under 4 eV, HSE06 with the coupling was 0.2 eV narrower than measured on average, and it can be 1 eV narrower in an ionic crystal.", "Coordinates of k are in the reciprocal axes of the conventional cell."], "caution": "The crystal's structure or ground state is in some doubt; see the notes after the results.", "values": {"band_gap_eV": 1.26, "gap_type": "indirect", "valence_top_at": "near k = (0.27, 0, 0)", "conduction_bottom_at": "Γ", "least_direct_gap_eV": 1.46, "least_direct_gap_at": "Γ", "band_gap_with_spin_orbit_eV": 1.15, "least_direct_gap_with_spin_orbit_eV": 1.2}, "structure": {"cell": {"a": 4.42, "b": 20.25, "c": 13.704}, "sites": [["Ba", "4a", 0, 0.1122, 0], ["Ba", "4a", 0, 0.1303, 0.3834], ["Ga", "4a", 0, 0.4325, 0.2433], ["As", "4a", 0, 0.2169, 0.6654], ["Te", "4a", 0, 0.0493, 0.6345], ["Te", "4a", 0, 0.2809, 0.0311], ["Te", "4a", 0, 0.3096, 0.3131], ["Te", "4a", 0, 0.3475, 0.6898], ["Te", "4a", 0, 0.5014, 0.4031]], "relaxed_in": "r²SCAN+rVV10", "starting_structure": "a calculated one from the Alexandria database"}, "ground_state": {"method": "r²SCAN+rVV10", "program": "dft", "energy_above_hull_meV_per_atom": 42, "band_gap_eV": 0.96, "band_gap_with_spin_orbit_eV": 0.86, "magnetic_order": "none"}, "notes_on_the_results": {"notes": ["The remaining notes are on the crystal's structure and ground state.", "The crystal lies 42 meV per atom above another structure of this formula, one built by analogy with a form of Ba₂GaAsSe₅, in space group Pnma."]}, "run_times": {"this_property": ["HSE06 single point with band energies (18 atoms, 24 k-points, bands at 6 k-points): 87 s on 32 vCPUs (Intel Xeon).", "HSE06 single point with band energies (18 atoms, 10 k-points, bands at 1 k-point): 28 s on 16 vCPUs (Intel Xeon).", "HSE06+SOC single point with band energies (18 atoms, 10 k-points, bands at 1 k-point): 3.3 min on 32 vCPUs (Intel Xeon).", "Together these used 2.6 vCPU-hours."]}}